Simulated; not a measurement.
{"formula": "C12H11ClN4O2Pd", "space_group": "C2/m", "property": "electric field gradients and quadrupole couplings", "method": {"name": "r²SCAN+rVV10", "program": "dft", "known_error": "In our tests on 74 crystals, 83 quadrupole couplings of various elements lay typically 10% from the measured ones, and within 25% four times in five, though small ones can be far off."}, "notes": ["The gradients are for atoms at rest. Vzz is the tensor's principal value of largest size. A coupling is the size of eQVzz/h, for the isotope's tabulated quadrupole moment Q (Stone, IAEA, INDC(NDS)-0833, 2021). A site's number counts its element's sites in the structure's order.", "Our tests had no ²H, and no ¹⁴N in a molecule. Where water or a CH₃, NH₃ or NH₄ group turns, a measured coupling is an average, and can be far smaller."], "caution": "Some of these results are doubtful; see the notes after them.", "structure": {"cell": {"a": 13.979, "b": 12.274, "c": 7.871, "beta": 113.17}, "sites": [["Pd", "4i", 0.0904, 0, 0.4078], ["C", "8j", 0.013, 0.332, 0.2874], ["C", "8j", 0.0551, 0.2304, 0.3541], ["C", "8j", 0.0746, 0.1432, 0.8892], ["C", "8j", 0.0766, 0.3376, 0.8729], ["C", "8j", 0.1203, 0.2416, 0.9631], ["C", "8j", 0.1462, 0.2183, 0.5218], ["O", "8j", 0.2435, 0.4023, 0.2793], ["N", "8j", 0.0106, 0.1362, 0.2666], ["N", "8j", 0.1747, 0.1187, 0.5708], ["H", "4i", 0.2613, 0, 0.7274], ["H", "8j", 0.0513, 0.4036, 0.3649], ["H", "8j", 0.1098, 0.069, 0.9601], ["H", "8j", 0.1133, 0.4149, 0.9255], ["H", "8j", 0.1892, 0.2416, 0.0896], ["H", "8j", 0.1875, 0.2882, 0.6028], ["Cl", "4i", 0.2704, 0, 0.2783]], "relaxed_in": "r²SCAN+rVV10", "starting_structure": "a measured one from the Crystallography Open Database"}, "values": {"sites": {"Pd": {"Vzz_1e21_V_per_m2": null}, "C1": {"Vzz_1e21_V_per_m2": 2.92, "asymmetry": 0.22}, "C2": {"Vzz_1e21_V_per_m2": -2.52, "asymmetry": 0.7}, "C3": {"Vzz_1e21_V_per_m2": 3.13, "asymmetry": 0.94}, "C4": {"Vzz_1e21_V_per_m2": 4.14, "asymmetry": 0.04}, "C5": {"Vzz_1e21_V_per_m2": 3.08, "asymmetry": 0.12}, "C6": {"Vzz_1e21_V_per_m2": -1.89, "asymmetry": 0.47}, "O": {"Vzz_1e21_V_per_m2": 20.9, "asymmetry": 0.08, "isotope": "17O", "quadrupole_coupling_size_MHz": 12.9, "highest_NQR_line_MHz": 3.87}, "N1": {"Vzz_1e21_V_per_m2": -3.98, "asymmetry": 0.32, "isotope": "14N", "quadrupole_coupling_size_MHz": 1.97, "highest_NQR_line_MHz": 1.63}, "N2": {"Vzz_1e21_V_per_m2": -6.09, "asymmetry": 0.79, "isotope": "14N", "quadrupole_coupling_size_MHz": 3.01, "highest_NQR_line_MHz": 2.85}, "H1": {"Vzz_1e21_V_per_m2": -0.52, "asymmetry": 0.27, "isotope": "2H", "quadrupole_coupling_size_MHz": 0.036, "highest_NQR_line_MHz": 0.029}, "H2": {"Vzz_1e21_V_per_m2": 2.81, "asymmetry": 0.07, "isotope": "2H", "quadrupole_coupling_size_MHz": 0.194, "highest_NQR_line_MHz": 0.149}, "H3": {"Vzz_1e21_V_per_m2": 2.86, "asymmetry": 0.07, "isotope": "2H", "quadrupole_coupling_size_MHz": 0.198, "highest_NQR_line_MHz": 0.152}, "H4": {"Vzz_1e21_V_per_m2": 2.92, "asymmetry": 0.05, "isotope": "2H", "quadrupole_coupling_size_MHz": 0.202, "highest_NQR_line_MHz": 0.154}, "H5": {"Vzz_1e21_V_per_m2": 2.92, "asymmetry": 0.04, "isotope": "2H", "quadrupole_coupling_size_MHz": 0.202, "highest_NQR_line_MHz": 0.153}, "H6": {"Vzz_1e21_V_per_m2": 2.6, "asymmetry": 0.09, "isotope": "2H", "quadrupole_coupling_size_MHz": 0.179, "highest_NQR_line_MHz": 0.139}, "Cl": {"Vzz_1e21_V_per_m2": 1.63, "asymmetry": 0.17, "Vzz_axis": "along a", "isotope": "35Cl", "quadrupole_coupling_size_MHz": 3.21, "highest_NQR_line_MHz": 1.62}}}, "ground_state": {"method": "r²SCAN+rVV10", "program": "dft", "energy_above_hull_meV_per_atom": 333, "magnetic_order": "none"}, "notes_on_the_results": {"notes": ["In 10²¹ V/m², Vzz comes out as −9.49 (asymmetry 0.14) at Pd. That isn't given as a value, since it's what is left of large parts that cancel, on which our codes have disagreed.", "By Löwdin's projections, Cl's p orbital along the axis of Vzz holds 1.90 electrons, and the two across it 1.93 each on average. These counts move charge from anions to cations, so they compare only between sites with like neighbours, and to about 0.03 electron. In our tests an imbalance of under 0.2 electron followed the gradient poorly.", "Where the asymmetry is near 1, Vzz's sign and axis say little.", "The remaining notes are on the crystal's structure and ground state.", "In our tests on crystals of molecules, so narrow a gap in r²SCAN+rVV10 was typically 25 to 40% narrower than HSE06's."]}, "run_times": {"this_property": ["r²SCAN+rVV10 single point with electric field gradients (62 atoms, 75 k-points): 24 s on 16 vCPUs (Intel Xeon).", "r²SCAN+rVV10 single point (62 atoms, 75 k-points): 49 s on 16 vCPUs (Intel Xeon).", "Together these used 19 vCPU-minutes."]}}